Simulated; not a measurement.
{"formula": "Pd8AlSi2", "space_group": "C2/m", "property": "orbital make-up of the electronic states", "method": {"name": "r²SCAN, with Löwdin's projections of the states", "program": "our DFT code", "known_error": "In our tests on 61 crystals, our DFT code and VASP agreed within 0.05 eV on a centre and 1 point on a share nine times in ten, but another choice of orbitals often changes a share by 10 to 60% of itself, and typically moves a centre by 0.1 eV, or by 0.3 for an early metal's d and 0.7 for a metal's p."}, "notes": ["Our DFT code projects the states on free atoms' orbitals, made orthogonal by Löwdin's method, and our own script averages over energy, so counts and shares are approximate.", "A shell's centre is the mean energy of the middle 80% of its filled states, over all its element's atoms, and its marks are the means around their 10% and 90% points. Its count includes its share of the bonds, so a formally empty shell has one too.", "Energies are from the Fermi level, and states are counted down to −12 eV, or −17 for Al 3p and Si 3p. A shell may have gaps between its marks, so its centre is a mean and needn't be a level. Weight in a distant band can pull a mark far out, and the centre too.", "Densities of states are of both spins, and are converged to about 5%, except beside narrow peaks and in dips. Those at the Fermi level are averaged over about 0.1 eV, so beside a steep edge they take in its tail.", "The rest of the states lies in shells that aren't named, such as most elements' outer s, or in no orbital, as between the atoms. Most metals' empty p shells aren't projected on, so their neighbours' counts and shares take in part of that weight."], "structure": {"cell": {"a": 14.395, "b": 3.979, "c": 5.927, "beta": 109.79}, "sites": [["Pd", "4i", 0.0946, 0, 0.4701], ["Pd", "4i", 0.1745, 0, 0.9637], ["Pd", "4i", 0.3037, 0, 0.693], ["Pd", "4i", 0.4695, 0, 0.2229], ["Al", "2a", 0, 0, 0], ["Si", "4i", 0.3194, 0, 0.3096]], "relaxed_in": "r²SCAN", "starting_structure": "a calculated one from the Alexandria database"}, "values": {"filled_shells": {"Pd 4d": {"electrons_per_atom": 9.3, "centre_eV": -3.19, "lower_mark_eV": -5.4, "upper_mark_eV": -1.3}, "Al 3p": {"electrons_per_atom": 2.1, "centre_eV": -3.42, "lower_mark_eV": -5.8, "upper_mark_eV": -0.6}, "Si 3p": {"electrons_per_atom": 2.6, "centre_eV": -4.64, "lower_mark_eV": -6.3, "upper_mark_eV": -1.0}}, "states_at_the_fermi_level_per_eV_per_atom": 0.39, "mean_states_per_eV_per_atom_in_ranges_from_the_fermi_level": {"−1.5 to 0 eV": 0.76, "−0.3 to 0 eV": 0.42, "0 to 0.3 eV": 0.33, "0 to 1.5 eV": 0.27}, "shares_at_the_fermi_level_percent": {"Pd 4d": 49, "Si 3p": 19, "Al 3p": 10, "the rest": 21}, "states_at_the_fermi_level_per_eV_per_atom_of_its_element": {"Pd 4d": 0.26, "Al 3p": 0.44, "Si 3p": 0.4}}, "ground_state": {"method": "r²SCAN", "program": "our DFT code", "energy_above_hull_meV_per_atom": 46, "magnetic_order": "none"}, "notes_on_the_results": {"notes": ["Within 1.5 eV of the Fermi level the density of states, per eV and atom and averaged over about 0.1 eV, is highest (1.58) at −1.30 eV. Within 1.5 eV of the Fermi level it is lowest (0.19) at +1.30 eV."]}, "run_times": {"this_property": ["Our DFT code, r²SCAN single point with density of states (11 atoms, 567 k-points, 3,468-point k-mesh for the density of states): 83 s on 16 vCPUs (Intel Xeon)."]}}